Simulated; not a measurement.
{"formula": "Ba3YScS6", "space_group": "R-3c", "property": "Seebeck coefficient against doping and temperature", "of": {"carriers": "holes"}, "method": {"name": "Boltzmann equation at a constant relaxation time, on HSE06's bands with spin–orbit coupling, as our own script fitted them to its levels and r²SCAN's", "program": "The DFT code and BoltzTraP2 26.3.1", "known_error": "In our only tests with gaps over 1 eV in r²SCAN, on three oxides and TiCoSb, whose gaps reach 2.2 eV, it fell short of all 14 measured coefficients, typically by a third. Our checks add no k-points between the lines that a note describes, so a value can occasionally be off by several times what they show, above all where many bands cross near an edge, as in a supercell."}, "notes": ["Each mass is that of one parabolic band with as many holes and the same conductivity or Seebeck coefficient.", "The values without an axis are for grains of all orientations side by side.", "While one sign of carrier conducts, the coefficient depends on how the relaxation time changes with energy, and not on its length. The second set of values has scattering in proportion to the density of states, which in doped crystals missed measurements by more, nearly always falling short, and sometimes had the wrong sign.", "Doping only moves the Fermi level in the static crystal's bands, which is crude at 10²¹ per cm³. Phonon drag and polarons are left out, and whether the crystal can be so doped or so heated isn't calculated.", "The remaining notes are on the crystal's structure and ground state.", "The gap in r²SCAN+rVV10 is typically 20 to 30% too narrow, by our tests."], "caution": "Some of these results are doubtful; see the notes after them.", "values": {"net_doping_per_cm3": [1e+18, 1e+19, 1e+20, 1e+21], "seebeck_coefficient_microvolt_per_K": {"300 K": [639, 442, 258, 124], "600 K": [768, 569, 373, 192], "900 K": [819, 621, 423, 231]}, "seebeck_coefficient_with_scattering_by_density_of_states_microvolt_per_K": {"300 K": [507, 312, 134, 39], "600 K": [664, 466, 274, 126], "900 K": [750, 552, 357, 185]}, "seebeck_coefficient_by_axis_microvolt_per_K": {"a": {"300 K": [647, 449, 263, 124], "600 K": [764, 566, 369, 185], "900 K": [810, 611, 414, 219]}, "c": {"300 K": [624, 428, 250, 124], "600 K": [774, 576, 381, 204], "900 K": [836, 638, 441, 250]}}, "conductivity_over_relaxation_time_1e18_per_ohm_m_s": {"300 K": [0.012, 0.12, 1.1, 7.9], "600 K": [0.0079, 0.079, 0.77, 6.9], "900 K": [0.0067, 0.067, 0.66, 6.2]}, "conductivity_over_relaxation_time_by_axis_1e18_per_ohm_m_s": {"a": {"300 K": [0.012, 0.12, 1.1, 8.1], "600 K": [0.0079, 0.079, 0.77, 6.8], "900 K": [0.0064, 0.064, 0.64, 6.0]}, "c": {"300 K": [0.013, 0.13, 1.1, 7.6], "600 K": [0.008, 0.079, 0.78, 7.0], "900 K": [0.0071, 0.071, 0.71, 6.8]}}, "fermi_level_below_the_valence_band_top_eV": {"300 K": [-0.12, -0.06, 0.01, 0.09], "600 K": [-0.32, -0.2, -0.08, 0.05], "900 K": [-0.55, -0.37, -0.19, 0.01]}, "conductivity_mass_in_electron_masses": {"300 K": [2.3, 2.3, 2.5, 3.6], "600 K": [3.6, 3.6, 3.6, 4.1], "900 K": [4.2, 4.2, 4.3, 4.5]}, "seebeck_mass_in_electron_masses": {"300 K": [3.1, 3.1, 3.4, 4.7], "600 K": [4.2, 4.2, 4.2, 4.5], "900 K": [4.2, 4.2, 4.2, 4.2]}, "highest_power_factor_over_relaxation_time_1e10_W_per_m_K2_s": {"300 K": 12, "600 K": 25, "900 K": 33}, "doping_at_that_power_factor_per_cm3": {"300 K": 1e+21, "600 K": 1e+21, "900 K": 1e+21}, "seebeck_coefficient_at_that_power_factor_microvolt_per_K": {"300 K": 124, "600 K": 192, "900 K": 231}, "gap_of_these_bands_eV": 3.0}, "structure": {"cell": {"a": 12.074, "c": 13.773}, "sites": [["Ba", "18e", 0.377, 0, 0.25], ["Y", "6a", 0, 0, 0.25], ["Sc", "6b", 0, 0, 0], ["S", "36f", 0.0244, 0.1798, 0.3847]], "relaxed_in": "r²SCAN+rVV10", "starting_structure": "a guess, made by putting other elements into another crystal's structure, and relaxing or resizing it with learned potentials"}, "ground_state": {"method": "r²SCAN+rVV10", "program": "dft", "energy_above_hull_meV_per_atom": 0, "magnetic_order": "none"}, "notes_on_the_results": {"notes": ["The bands are r²SCAN's, corrected by a fit to HSE06's own levels at 34 k-points. Near the edges the fit misses a point that is left out of it by about 2 meV, on average.", "The bands have a gap of 3.00 eV, against a gap of 2.37 eV in r²SCAN with spin–orbit coupling.", "Within 0.3 eV of their top, the valence bands have maxima at Γ (one valley), at Γ (one valley, 0.02 eV lower), at the zone-boundary point k = (0, 1, 0.5) (one valley, 0.08 eV lower), at a point near k = (0, 0, 1.19) (2 valleys, 0.13 eV lower) and further off at other points. Here k is in the reciprocal axes of the conventional cell. Valleys with a barrier of under 15 meV between them count as one. Where two bands cross, the interpolation can make the crossing look like a valley.", "The sums count the calculated bands' states within 1.2 eV of the band edges, with BoltzTraP2's limit on the Fermi function's argument (fd._FD_XMAX) set to 60. For the second set, our script finds the mean squared velocity at each energy in bins of 0.005 meV, on up to eight randomly shifted k-meshes.", "BoltzTraP2 interpolated the bands from 1,701 k-points that symmetry leaves distinct, and misses further points near the edges by about 1 meV. The crystal's lattice planes lie up to 8.3 Å apart, so each k-point near a band edge was put on a line of 16 across the zone, at right angles to those planes. As a check, the sums were repeated with lines of half as many, with other random shifts. That changes the given tables of Seebeck coefficients and conductivities by 3% or less, with a coefficient's size taken as at least 86 μV/K and at most 500.", "The highest power factor is sought among the dopings of 10¹⁷ to 10²¹ per cm³ that give the coefficient the carriers' own sign, and leave the Fermi level within 0.5 eV of the gap. At 300, 600 and 900 K it is still rising at one of those limits."]}, "run_times": {"this_property": ["r²SCAN single point, 2 runs (22 atoms): 11 s (3×3×3 k-mesh) and 18 s (80 k-points) on 4 vCPUs (AMD EPYC).", "r²SCAN single point with band energies, 3 runs (22 atoms, 3×3×3 k-mesh): from 11 s (bands at 19 k-points) to 16 s (bands at 25 k-points) on 16 vCPUs, summing to 39 s.", "r²SCAN+SOC single point with band energies, 7 runs (22 atoms, 3×3×3 k-mesh): from 10 s (bands at 4 k-points) to 1.8 min (bands at 77 k-points) on 16 vCPUs, summing to 6.2 min.", "Gaussian-process model of a hybrid's correction to the bands, 3 runs: 2 to 3 s each on 4 vCPUs (Intel Xeon), summing to 7 s.", "HSE06+SOC single point with band energies, 3 runs (22 atoms, 2×2×2 k-mesh, light settings): from 2.5 min to 5.1 min (both of those: bands at 9 k-points) on 32 vCPUs, summing to 12 min.", "r²SCAN+SOC single point with band energies, 18 runs (22 atoms, 3×3×3 k-mesh): from 73 s to 6.6 min (both of those: bands at 81 k-points) on 16 vCPUs (Intel Xeon), summing to 59 min.", "BoltzTraP2, band interpolation and Boltzmann transport, 2 runs (22 atoms, 22 bands): 14 s (840 irreducible k-points) and 25 s (1,701 irreducible k-points) on 4 vCPUs.", "BoltzTraP2, band interpolation and search for valleys (22 atoms, 22 bands, 250 irreducible k-points): 3 s on 4 vCPUs (AMD EPYC).", "Together these used 24 vCPU-hours."]}}